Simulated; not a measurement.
{"formula": "Ba2IrO6", "space_group": "P6_3mc", "property": "a calculation that gave no result", "of": {"calculation": "magnetocrystalline anisotropy", "settings": {"functional": "r2SCAN", "self-consistent": false}}, "method": {"name": "magnetocrystalline anisotropy, for the crystal as relaxed in r²SCAN", "program": "dft"}, "notes": ["The remaining notes are on the crystal's structure and ground state.", "Without a U, r²SCAN can turn an insulating oxide or halide with moments into a metal.", "The magnetic orders were compared without spin–orbit coupling, which is strong on Ir, and can change which is lowest.", "r²SCAN can give a metal moments that are too large, or that the real one lacks, and can choose the wrong order."], "caution": "The crystal's structure or ground state is in some doubt; see the notes after the results.", "structure": {"cell": {"a": 5.732, "c": 9.283}, "sites": [["Ba", "2a", 0, 0, 0], ["Ba", "2b", "1/3", "2/3", 0.2349], ["Ir", "2b", "1/3", "2/3", 0.8495], ["O", "6c", 0.1762, 0.8238, 0.7397], ["O", "6c", 0.4856, 0.5144, 0.9686]], "relaxed_in": "r²SCAN", "starting_structure": "a calculated one from the Alexandria database"}, "ground_state": {"method": "r²SCAN", "program": "dft", "energy_above_hull_meV_per_atom": 73, "magnetic_order": "ferromagnetic"}, "notes_on_the_results": {"notes": ["The anisotropy is not settled, since the spins' response to spin–orbit coupling could not be solved.", "The remaining notes are on the crystal's structure and ground state.", "The Ir ions lie on a symmetry axis and, by a rough count from the net moment, may have their d level partly filled. Uniform strains that split it led to no clearly lower state, but no run started from a Jahn–Teller distortion that alternates from ion to ion. So r²SCAN could have missed a gap that needs such a distortion, or an order of the orbitals or charges.", "Spin–orbit coupling takes the ground state's density of states at the Fermi level from 0.38 to 0.60 per eV per atom. So large a change may come from a sharp peak, and is then unreliable."]}, "run_times": {"this_calculation": ["r²SCAN single point with force-theorem magnetic anisotropy, stopped by an error (18 atoms, 196 k-points, spin-polarised): 70 s on 16 vCPUs (AMD EPYC)."]}}